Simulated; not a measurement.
{"formula": "C18H15FO", "space_group": "Pc", "property": "electric field gradients and quadrupole couplings", "method": {"name": "r²SCAN+rVV10", "program": "dft", "known_error": "In our tests on 74 crystals, 83 quadrupole couplings of various elements lay typically 10% from the measured ones, and within 25% four times in five, though small ones can be far off."}, "notes": ["The gradients are for atoms at rest. Vzz is the tensor's principal value of largest size. A coupling is the size of eQVzz/h, for the isotope's tabulated quadrupole moment Q (Stone, IAEA, INDC(NDS)-0833, 2021). A site's number counts its element's sites in the structure's order.", "Our tests had no ²H. Where water or a CH₃, NH₃ or NH₄ group turns, a measured coupling is an average, and can be far smaller.", "The remaining notes are on the crystal's structure and ground state.", "In a crystal of molecules, the gap in r²SCAN+rVV10 was typically 35 to 45% narrower than by G₀W₀ in our tests."], "caution": "Some of these results are doubtful; see the notes after them.", "structure": {"cell": {"a": 5.565, "b": 8.823, "c": 13.222, "beta": 100.02}, "sites": [["C", "2a", 0, 0.0185, 0], ["C", "2a", 0.0263, 0.1988, 0.3909], ["C", "2a", 0.111, 0.0558, 0.428], ["C", "2a", 0.1378, 0.2747, 0.3164], ["C", "2a", 0.2298, 0.3404, 0.2524], ["C", "2a", 0.2621, 0.3071, 0.688], ["C", "2a", 0.2941, 0.44, -0.0027], ["C", "2a", 0.3306, 0.1609, 0.7201], ["C", "2a", 0.3409, 0.4136, 0.1734], ["C", "2a", 0.4289, 0.4263, 0.7063], ["C", "2a", 0.5436, 0.316, 0.1405], ["C", "2a", 0.5481, 0.3696, 0.0319], ["C", "2a", 0.5666, 0.1318, 0.771], ["C", "2a", 0.6668, 0.396, 0.7556], ["C", "2a", 0.7343, 0.2495, 0.7878], ["C", "2a", 0.7214, 0.1907, 0.5007], ["C", "2a", 0.8058, 0.0488, 0.5366], ["C", "2a", 0.8298, 0.2656, 0.4282], ["H", "2a", 0.0666, 0.1284, 0.029], ["H", "2a", 0.0788, 0.3293, 0.6477], ["H", "2a", 0.1884, 0.3857, 0.9298], ["H", "2a", 0.1998, 0.0692, 0.7047], ["H", "2a", 0.2643, 0.0049, 0.4001], ["H", "2a", 0.3064, 0.4389, 0.4816], ["H", "2a", 0.5849, 0.2741, 0.9846], ["H", "2a", 0.5706, 0.2425, 0.5301], ["H", "2a", 0.6202, 0.0177, 0.796], ["H", "2a", 0.6947, 0.4519, 0.0327], ["H", "2a", 0.7192, 0.32, 0.1916], ["H", "2a", 0.7201, 0.0085, 0.0932], ["H", "2a", 0.7643, 0.3761, 0.4003], ["H", "2a", 0.8033, 0.4848, 0.7686], ["H", "2a", 0.9197, 0.2271, 0.8255], ["O", "2a", 0.1621, 0.4178, 0.0805], ["F", "2a", 0.4642, 0.1652, 0.1385]], "relaxed_in": "r²SCAN+rVV10", "starting_structure": "a measured one from the Crystallography Open Database"}, "values": {"sites": {"C1": {"Vzz_1e21_V_per_m2": 3.21, "asymmetry": 0.05}, "C2": {"Vzz_1e21_V_per_m2": -1.99, "asymmetry": 0.88}, "C3": {"Vzz_1e21_V_per_m2": 2.88, "asymmetry": 0.26}, "C4": {"Vzz_1e21_V_per_m2": -2.29, "asymmetry": 0.39}, "C5": {"Vzz_1e21_V_per_m2": -1.92, "asymmetry": 0.13}, "C6": {"Vzz_1e21_V_per_m2": 3.04, "asymmetry": 0.11}, "C7": {"Vzz_1e21_V_per_m2": 4.02, "asymmetry": 0.21}, "C8": {"Vzz_1e21_V_per_m2": 3.21, "asymmetry": 0.06}, "C9": {"Vzz_1e21_V_per_m2": 2.82, "asymmetry": 0.46}, "C10": {"Vzz_1e21_V_per_m2": 2.32, "asymmetry": 0.76}, "C11": {"Vzz_1e21_V_per_m2": 5.25, "asymmetry": 0.29}, "C12": {"Vzz_1e21_V_per_m2": 1.01, "asymmetry": 0.84}, "C13": {"Vzz_1e21_V_per_m2": 3.15, "asymmetry": 0.09}, "C14": {"Vzz_1e21_V_per_m2": 2.72, "asymmetry": 0.14}, "C15": {"Vzz_1e21_V_per_m2": 3.04, "asymmetry": 0.13}, "C16": {"Vzz_1e21_V_per_m2": 3.1, "asymmetry": 0.12}, "C17": {"Vzz_1e21_V_per_m2": 3.39, "asymmetry": 0.05}, "C18": {"Vzz_1e21_V_per_m2": 2.76, "asymmetry": 0.27}, "H1": {"Vzz_1e21_V_per_m2": 2.81, "asymmetry": 0.06, "isotope": "2H", "quadrupole_coupling_size_MHz": 0.194, "highest_NQR_line_MHz": 0.149}, "H2": {"Vzz_1e21_V_per_m2": 2.85, "asymmetry": 0.05, "isotope": "2H", "quadrupole_coupling_size_MHz": 0.197, "highest_NQR_line_MHz": 0.15}, "H3": {"Vzz_1e21_V_per_m2": 2.76, "asymmetry": 0.06, "isotope": "2H", "quadrupole_coupling_size_MHz": 0.191, "highest_NQR_line_MHz": 0.146}, "H4": {"Vzz_1e21_V_per_m2": 2.87, "asymmetry": 0.05, "isotope": "2H", "quadrupole_coupling_size_MHz": 0.198, "highest_NQR_line_MHz": 0.151}, "H5": {"Vzz_1e21_V_per_m2": 2.87, "asymmetry": 0.07, "isotope": "2H", "quadrupole_coupling_size_MHz": 0.198, "highest_NQR_line_MHz": 0.152}, "H6": {"Vzz_1e21_V_per_m2": 2.69, "asymmetry": 0.05, "isotope": "2H", "quadrupole_coupling_size_MHz": 0.186, "highest_NQR_line_MHz": 0.141}, "H7": {"Vzz_1e21_V_per_m2": 2.77, "asymmetry": 0.02, "isotope": "2H", "quadrupole_coupling_size_MHz": 0.191, "highest_NQR_line_MHz": 0.144}, "H8": {"Vzz_1e21_V_per_m2": 2.86, "asymmetry": 0.06, "isotope": "2H", "quadrupole_coupling_size_MHz": 0.198, "highest_NQR_line_MHz": 0.151}, "H9": {"Vzz_1e21_V_per_m2": 2.86, "asymmetry": 0.05, "isotope": "2H", "quadrupole_coupling_size_MHz": 0.197, "highest_NQR_line_MHz": 0.151}, "H10": {"Vzz_1e21_V_per_m2": 2.75, "asymmetry": 0.02, "isotope": "2H", "quadrupole_coupling_size_MHz": 0.19, "highest_NQR_line_MHz": 0.143}, "H11": {"Vzz_1e21_V_per_m2": 2.68, "asymmetry": 0.09, "isotope": "2H", "quadrupole_coupling_size_MHz": 0.185, "highest_NQR_line_MHz": 0.143}, "H12": {"Vzz_1e21_V_per_m2": 2.84, "asymmetry": 0.06, "isotope": "2H", "quadrupole_coupling_size_MHz": 0.197, "highest_NQR_line_MHz": 0.15}, "H13": {"Vzz_1e21_V_per_m2": 2.89, "asymmetry": 0.07, "isotope": "2H", "quadrupole_coupling_size_MHz": 0.199, "highest_NQR_line_MHz": 0.153}, "H14": {"Vzz_1e21_V_per_m2": 2.85, "asymmetry": 0.07, "isotope": "2H", "quadrupole_coupling_size_MHz": 0.197, "highest_NQR_line_MHz": 0.151}, "H15": {"Vzz_1e21_V_per_m2": 2.9, "asymmetry": 0.06, "isotope": "2H", "quadrupole_coupling_size_MHz": 0.2, "highest_NQR_line_MHz": 0.153}, "O": {"Vzz_1e21_V_per_m2": -19.3, "asymmetry": 0.9, "Vzz_axis": "at 89° to its shortest bond (to C)", "isotope": "17O", "quadrupole_coupling_size_MHz": 12.0, "highest_NQR_line_MHz": 3.22}, "F": {"Vzz_1e21_V_per_m2": 28.2, "asymmetry": 0.02}}}, "ground_state": {"method": "r²SCAN+rVV10", "program": "dft", "energy_above_hull_meV_per_atom": 247, "magnetic_order": "none"}, "notes_on_the_results": {"notes": ["By Löwdin's projections, O's p orbital along the axis of Vzz holds 1.89 electrons, and the two across it 1.42 each on average. These counts move charge from anions to cations, so they compare only between sites with like neighbours, and to about 0.03 electron. In our tests such counts followed large changes of a gradient, but not always those of about 10%.", "Where the asymmetry is near 1, Vzz's sign and axis say little.", "The remaining notes are on the crystal's structure and ground state.", "Its volume ends 5% smaller than in the measured structure from which it began. The calculation leaves out thermal and zero-point expansion."]}, "run_times": {"this_property": ["r²SCAN+rVV10 single point with electric field gradients (70 atoms, 72 k-points): 31 s on 16 vCPUs (AMD EPYC).", "r²SCAN+rVV10 single point (70 atoms, 72 k-points): 48 s on 16 vCPUs (AMD EPYC).", "Together these used 21 vCPU-minutes."]}}